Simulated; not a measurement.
{"formula": "MgSn2Te3", "space_group": "Fddd", "property": "Bader charges", "method": {"name": "r²SCAN+rVV10, with Bader's analysis of the density", "program": "our DFT code", "known_error": "In our tests on over 100 crystals, our DFT code's and VASP's mean charges of an element differed by 0.01 e in the median, and by about 0.3 e at most, in perchlorates, where our DFT code's match a calculation with all the electrons."}, "notes": ["A Bader charge is not an oxidation state: in a salt it's usually smaller, and in an alloy it also counts how the atoms share the space.", "Our own script averages the atoms' charges, and gives any maximum of the density on a bond between two like atoms of a non-metal or metalloid to those atoms.", "The values leave out spin–orbit coupling.", "The remaining notes are on the crystal's structure and ground state.", "Without spin–orbit coupling, a narrow gap in r²SCAN+rVV10 of a compound of Sb, Te, Hg or Tl can be too wide as well as too narrow."], "structure": {"origin_choice": 2, "cell": {"a": 8.781, "b": 12.455, "c": 26.364}, "sites": [["Mg", "16g", 0.125, 0.125, 0.0416], ["Sn", "16g", 0.125, 0.125, 0.3751], ["Sn", "16g", 0.125, 0.125, 0.5424], ["Te", "16e", 0.3576, 0.125, 0.125], ["Te", "32h", 0.1172, 0.368, 0.2115]], "relaxed_in": "r²SCAN+rVV10", "starting_structure": "a calculated one from the Alexandria database"}, "values": {"mean_charges_e": {"Mg": 1.62, "Sn": 0.72, "Te": -1.02}, "mean_basin_volumes_Å3": {"Mg": 7.2, "Sn": 25.4, "Te": 40.8}}, "ground_state": {"method": "r²SCAN+rVV10", "program": "our DFT code", "energy_above_hull_meV_per_atom": 38, "magnetic_order": "none"}, "run_times": {"this_property": ["Our DFT code, r²SCAN+rVV10 single point with Bader charges (24 atoms, 48 k-points): 28 s on 16 vCPUs (AMD EPYC)."]}}